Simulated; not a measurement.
{"formula": "YSn3", "space_group": "I4/mmm", "property": "Bader charges", "method": {"name": "r²SCAN, with Bader's analysis of the density", "program": "our DFT code", "known_error": "In our tests on over 100 crystals, our DFT code's and VASP's mean charges of an element differed by 0.01 e in the median, and by about 0.3 e at most, in perchlorates, where our DFT code's match a calculation with all the electrons."}, "notes": ["Sites are numbered by element in the order of the structure's list, and are given only where an element's atoms differ by 0.05 e or more.", "A Bader charge is not an oxidation state: in a salt it's usually smaller, and in an alloy it also counts how the atoms share the space.", "Our own script averages the atoms' charges, and gives any maximum of the density on a bond between two like atoms of a non-metal or metalloid to those atoms.", "Electrons between the atoms, as in an electride, count as an atom's unless the density has a maximum there.", "The values leave out spin–orbit coupling.", "The remaining notes are on the crystal's structure and ground state.", "r²SCAN puts grey tin, the reference for Sn, about 0.1 eV per atom too far below white tin, the metal (against the real difference in Mehl et al., arXiv:2010.07168). So a metal's formation energy can be about 0.1 eV too high for each Sn atom, as our fit to measured intermetallics also finds, with a wide scatter. That changes its energy above the hull only where elemental Sn is a competing phase."], "caution": "The crystal's structure or ground state is in some doubt; see the notes after the results.", "structure": {"cell": {"a": 4.446, "c": 10.584}, "sites": [["Y", "2a", 0, 0, 0], ["Sn", "2b", 0, 0, 0.5], ["Sn", "4d", 0, 0.5, 0.25]], "relaxed_in": "r²SCAN", "starting_structure": "a calculated one from the Alexandria database"}, "values": {"mean_charges_e": {"Y": 1.53, "Sn": -0.51}, "charges_of_unlike_sites_e": {"Sn1": -0.73, "Sn2": -0.4}, "mean_basin_volumes_Å3": {"Y": 17.3, "Sn": 29.1}}, "ground_state": {"method": "r²SCAN", "program": "our DFT code", "energy_above_hull_meV_per_atom": 109, "magnetic_order": "none"}, "notes_on_the_results": {"notes": ["The remaining notes are on the crystal's structure and ground state.", "Another structure of this formula, one built by analogy with a form of YGe₃, in space group Cmcm, lies 104 meV per atom below the crystal."]}, "run_times": {"this_property": ["Our DFT code, r²SCAN single point with Bader charges (4 atoms, 2,025 k-points): 19 s on 4 vCPUs (Intel Xeon)."]}}